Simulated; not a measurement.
{"material": "amorphous Si₅₁Ta₃₁Hf₁₈ oxide", "family": "optical oxide films and glasses", "design": {"base": "Si", "second": "Ta", "second_percent": 31, "third": "Hf", "third_percent": 18, "fourth": null, "fourth_percent": 0}, "nominal_atomic_percent": {"Hf": 5.71, "O": 68.3, "Si": 16.16, "Ta": 9.83}, "method": "One cell of this glass, which learned potentials quenched from the melt and DFT then relaxed. One cell's values scatter about the glass's. Springs kept the hot anions from pairing. So fast a quench leaves more disorder than a real glass has, and the composition may really crystallise or unmix. VASP then calculated the cells in r²SCAN+rVV10 at one k-point, without spin. A learned potential proposes how the ions follow a strain or a field, and directions in which it slides are pinned. That can leave one cell's modulus a fifth too high. The moduli are Voigt's averages, an upper bound. Neighbours are counted within 1.32 times the cation's usual distance to its three nearest anions, and their means are over the cations. The mean bond length averages each kind of bond's median. The formation energy is from the elements' crystals and molecules, with no correction. The electrons' responses are plain r²SCAN's. The spectrum is of independent electrons on a finer mesh, with the empty bands raised by HSE06's shift. Tauc's line is fitted where α is 30,000 to 200,000 per cm, and no gap is given where it ends well below the cells' lowest transitions. The index is at 633 nm, from ε∞ in a finite field, with that spectrum's dispersion.", "check_against_measurements": {"summary": "Against measurements on dense films and bulk glasses of oxides and oxynitrides, this method's mean error, and its root-mean-square error in a change, were: density 1% low and 5% (45 cases); Young's modulus 18% low and 21% (29 cases); index 1% high and 3% (34 cases); dielectric constant κ 3% low and 37% (76 cases); Tauc gap 13% low and 23% (31 cases, and 1 with no value). Over amorphous materials of all sorts, they were 1% high and 2% for 50 bond lengths, and 1% high and 13% for 53 coordination numbers. No formation energy or thermal conductivity was compared.", "properties": {"density": {"bar": "met", "least_change_taken_as_resolved": "12%"}, "Young's modulus": {"bar": "missed, with an error in a change of 21% (23% among films), against a bar of 11% and 64% for predicting no change", "least_change_taken_as_resolved": "26%"}, "refractive index": {"bar": "missed, with an error in a change of 4.1% among films, against a bar of 3.5% and 19% for predicting no change", "least_change_taken_as_resolved": "7%"}, "dielectric constant κ": {"bar": "missed, with an error in a change of 37% (45% among films), against a bar of 15% and 90% for predicting no change", "least_change_taken_as_resolved": "57%"}, "Tauc gap": {"bar": "missed, with an error in a change of 23%, against a bar of 9% and 39% for predicting no change", "least_change_taken_as_resolved": "26%"}, "mean bond length": {"bar": "missed, with an error in a change of 2.7% among films, against a bar of 2% and 22% for predicting no change", "least_change_taken_as_resolved": "4%"}, "mean coordination number": {"bar": "missed, with an error in a change of 13% (15% among films), against a bar of 10% and 69% for predicting no change", "least_change_taken_as_resolved": "17%"}}}, "atoms_in_the_cell": {"Hf": 6, "O": 71, "Si": 17, "Ta": 10}, "density_g_per_cm3": 5.377, "youngs_modulus_gpa": 98.313, "mean_coordination": 4.788, "mean_bond_length_angstrom": 1.83, "formation_energy_ev_per_atom": -3.098, "static_dielectric_constant": 8.788, "refractive_index": 1.808, "tauc_gap_ev": 5.011, "bulk_modulus_gpa": 63.582, "shear_modulus_gpa": 39.569, "electronic_dielectric_constant": 3.184, "hse06_gap_between_levels_at_gamma_ev": 4.935, "failures": [], "structure_from_the_learned_potential": {"cubic_cell_side_angstrom": 11.235, "positions_angstrom": {"Hf": [[8.108, 9.031, 0.316], [1.996, 8.462, 10.427], [5.777, 4.866, 3.001], [1.197, 5.33, 10.596], [2.828, 3.37, 1.597], [8.129, 3.439, 0.944]], "O": [[10.364, 7.659, 7.723], [8.869, 7.685, 3.499], [7.825, 4.097, 6.695], [7.908, 8.728, 7.26], [6.665, 7.82, 0.92], [1.349, 5.666, 4.052], [5.561, 4.095, 5.241], [1.888, 5.121, 1.329], [8.406, 4.927, 10.92], [6.254, 6.323, 6.659], [3.799, 2.153, 0.376], [5.125, 0.664, 9.607], [10.778, 11.151, 3.327], [4.871, 3.214, 9.506], [3.26, 9.668, 9.446], [8.059, 0.578, 6.049], [2.771, 7.636, 2.989], [0.295, 0.606, 1.056], [2.684, 1.665, 9.334], [9.349, 2.242, 2.351], [0.162, 8.319, 3.106], [6.828, 1.07, 3.923], [4.213, 4.248, 7.349], [0.787, 3.642, 5.693], [6.063, 2.214, 6.897], [5.818, 10.453, 5.454], [2.215, 0.237, 4.417], [6.072, 8.201, 9.725], [1.067, 7.229, 0.515], [10.628, 5.588, 9.833], [7.065, 10.363, 10.283], [4.78, 9.251, 2.85], [10.166, 5.377, 4.982], [10.596, 5.843, 2.286], [10.276, 9.445, 5.589], [9.263, 9.839, 1.803], [9.232, 1.921, 11.201], [7.495, 0.502, 1.347], [0.145, 1.033, 9.58], [9.428, 10.828, 10.699], [1.693, 2.164, 2.664], [5.122, 6.666, 3.566], [2.865, 4.921, 9.612], [3.478, 10.841, 6.576], [0.989, 6.054, 6.646], [4.065, 3.895, 2.945], [0.528, 9.723, 10.313], [8.13, 1.529, 8.692], [5.21, 9.197, 7.661], [4.083, 8.516, 5.253], [4.985, 0.56, 2.197], [8.121, 6.418, 8.826], [6.512, 2.882, 2.218], [1.263, 1.238, 6.59], [3.715, 7.498, 11.228], [7.423, 5.463, 4.481], [7.927, 5.01, 2.235], [1.08, 8.815, 7.117], [2.68, 10.554, 1.802], [9.981, 2.353, 6.768], [9.158, 7.595, 10.825], [8.109, 10.059, 4.131], [6.794, 2.471, 10.955], [4.775, 9.98, 0.307], [1.501, 7.083, 9.071], [5.298, 5.811, 9.398], [5.398, 5.308, 1.031], [0.758, 3.164, 8.295], [3.641, 2.134, 5.782], [10.297, 10.353, 8.185], [1.142, 3.255, 10.881]], "Si": [[4.608, 9.722, 6.22], [4.321, 10.375, 1.798], [4.207, 7.973, 3.699], [4.29, 4.6, 8.945], [6.799, 5.038, 5.882], [0.731, 7.284, 7.637], [7.174, 11.081, 4.91], [4.813, 3.091, 6.355], [6.425, 1.271, 2.387], [0.519, 5.191, 5.341], [2.664, 0.819, 5.873], [10.668, 9.183, 7.134], [1.187, 2.263, 9.588], [0.356, 2.579, 6.831], [9.122, 6.113, 10.092], [4.124, 1.911, 10.057], [10.76, 10.798, 9.689]], "Ta": [[9.724, 0.635, 1.508], [9.133, 5.873, 3.441], [5.389, 6.778, 11.143], [7.689, 0.976, 10.422], [8.062, 2.192, 6.977], [5.058, 9.96, 9.639], [1.368, 0.369, 2.713], [1.155, 6.777, 2.468], [9.848, 9.348, 3.74], [6.863, 7.548, 7.997]]}}, "structure_relaxed_by_dft": {"cubic_cell_side_angstrom": 11.155, "positions_angstrom": {"Hf": [[7.992, 8.949, 0.279], [1.997, 8.499, 10.438], [5.723, 4.805, 2.993], [1.225, 5.353, 10.509], [2.8, 3.33, 1.572], [8.069, 3.445, 0.958]], "O": [[10.309, 7.635, 7.713], [8.787, 7.625, 3.452], [7.72, 4.067, 6.705], [7.83, 8.669, 7.151], [6.633, 7.678, 0.964], [1.381, 5.669, 4.062], [5.514, 4.028, 5.163], [1.913, 5.116, 1.325], [8.344, 4.91, 10.815], [6.129, 6.279, 6.586], [3.807, 2.127, 0.364], [5.169, 0.681, 9.551], [10.683, 11.082, 3.293], [4.877, 3.214, 9.396], [3.24, 9.767, 9.506], [7.995, 0.476, 6.086], [2.769, 7.604, 2.932], [0.292, 0.576, 1.012], [2.698, 1.671, 9.225], [9.25, 2.228, 2.372], [0.16, 8.285, 3.046], [6.741, 1.052, 3.967], [4.149, 4.189, 7.236], [0.811, 3.627, 5.625], [5.99, 2.131, 6.814], [5.751, 10.305, 5.474], [2.222, 0.108, 4.352], [6.152, 8.144, 9.71], [1.042, 7.208, 0.512], [10.586, 5.561, 9.719], [7.047, 10.309, 10.134], [4.773, 9.2, 2.899], [10.114, 5.406, 5.011], [10.536, 5.757, 2.279], [10.184, 9.364, 5.534], [9.17, 9.768, 1.757], [9.156, 1.948, 11.122], [7.396, 0.503, 1.345], [0.148, 1.055, 9.515], [9.331, 10.791, 10.63], [1.703, 2.086, 2.641], [5.091, 6.605, 3.565], [2.862, 4.911, 9.502], [3.418, 10.73, 6.585], [1.034, 6.036, 6.658], [4.01, 3.839, 2.949], [0.47, 9.654, 10.209], [8.097, 1.601, 8.649], [5.114, 9.044, 7.668], [3.986, 8.399, 5.262], [4.896, 0.576, 2.234], [8.086, 6.344, 8.687], [6.474, 2.87, 2.264], [1.216, 1.189, 6.498], [3.724, 7.453, 11.139], [7.384, 5.39, 4.467], [7.842, 5.025, 2.207], [1.083, 8.815, 7.064], [2.665, 10.379, 1.676], [9.902, 2.335, 6.651], [9.088, 7.554, 10.706], [8.004, 9.972, 4.068], [6.704, 2.513, 10.921], [4.909, 9.89, 0.361], [1.558, 7.121, 9.05], [5.285, 5.805, 9.253], [5.316, 5.184, 0.994], [0.755, 3.151, 8.204], [3.586, 2.062, 5.671], [10.168, 10.336, 8.101], [1.185, 3.259, 10.806]], "Si": [[4.523, 9.596, 6.223], [4.313, 10.28, 1.804], [4.173, 7.906, 3.701], [4.271, 4.584, 8.816], [6.716, 4.987, 5.852], [0.768, 7.288, 7.624], [7.097, 10.953, 4.927], [4.749, 3.015, 6.258], [6.353, 1.262, 2.424], [0.548, 5.191, 5.349], [2.616, 0.748, 5.801], [10.577, 9.149, 7.083], [1.201, 2.271, 9.504], [0.353, 2.557, 6.743], [9.072, 6.075, 9.969], [4.131, 1.917, 9.963], [10.645, 10.757, 9.606]], "Ta": [[9.634, 0.631, 1.486], [9.071, 5.822, 3.446], [5.379, 6.677, 11.059], [7.598, 1.021, 10.353], [7.998, 2.158, 6.908], [5.072, 9.884, 9.594], [1.366, 0.292, 2.65], [1.156, 6.715, 2.451], [9.76, 9.289, 3.687], [6.799, 7.484, 7.917]]}}, "run_times": ["melt and quench on the learned potential PET-MAD-S 1.6 (with VASP's single points, to correct its pressure), 4 runs (98 to 101 atoms): 5,416 to 7,381 s each on 4 vCPUs (AMD EPYC, Intel Xeon).", "r²SCAN+rVV10 relaxation in VASP, 6 runs (98 to 104 atoms): 418 to 1,033 s each on 16 vCPUs (AMD EPYC, Intel Xeon).", "r²SCAN response to a field in VASP, 4 runs (98 to 104 atoms): 1,715 to 2,877 s each on 16 vCPUs (AMD EPYC).", "r²SCAN+rVV10 force constants in VASP, 4 runs (98 to 104 atoms): 538 to 915 s each on 16 vCPUs (AMD EPYC, Intel Xeon).", "r²SCAN+rVV10 elastic constants in VASP, 6 runs (98 to 104 atoms): 867 to 1,376 s each on 16 vCPUs (AMD EPYC, Intel Xeon).", "HSE06 levels in VASP, 4 runs (98 to 104 atoms): 210 to 261 s each on 16 vCPUs (AMD EPYC, Intel Xeon).", "r²SCAN optical spectrum in VASP, 4 runs (98 to 104 atoms): 543 to 1,136 s each on 16 vCPUs (AMD EPYC, Intel Xeon).", "r²SCAN response to a field in VASP (again, by damped steps, as the Born charges had missed their sum rule), 2 runs (98 to 101 atoms): 1,416 to 3,328 s each on 16 vCPUs (AMD EPYC, Intel Xeon).", "melt and quench on the learned potential PET-MAD-S 1.6, 2 runs (104 atoms): 4,682 to 4,737 s each on 4 vCPUs (Intel Xeon)."]}